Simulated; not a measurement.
{"formula": "Sr2GaTaO6", "space_group": "I4/m", "property": "Raman spectrum", "method": {"name": "harmonic modes at Γ, from force constants, Born charges and Raman tensors by perturbation theory in r²SCAN, with Placzek's formula for a powder's areas at 532 nm and 300 K, off resonance", "program": "The DFT code, with our own scripts for the modes, their symmetries and their areas", "known_error": "In our tests on 40 insulators, half of 110 measured Raman lines were met within 1.4%, and nine in ten within 7%; the line of largest area was the one that is measured strongest in 8 of 10 crystals (whose spectra we took from memory), and no efficiency was set against a measured one."}, "notes": ["Strongest means of largest area. Widths aren't calculated, and a narrow line may stand taller.", "Only a few kinds of bond are examined in naming a mode's motion, so it may also stretch others.", "The values leave out spin–orbit coupling.", "The remaining notes are on the crystal's structure and ground state.", "In a wide-gap oxide of Ti, V, Nb, Ta, Mo or W, the gap in r²SCAN is typically 0 to 15% below the measured edge of absorption, by our tests.", "With spin–orbit coupling a gap in r²SCAN is usually too narrow, so it needn't be nearer the real one than the gap without."], "caution": "Some of these results are doubtful; see the notes after them.", "values": {"lines_allowed_by_symmetry": 9, "strongest_line_cm-1": 854, "strongest_line_percent_of_area": 24, "strongest_line_efficiency_1e-9_per_cm_per_sr": 45, "total_efficiency_1e-9_per_cm_per_sr": 190, "lines": [{"frequency_cm-1": 19, "symmetry": "Eg", "area_percent_of_strongest": null, "kinetic_energy_and_motion": "O 98%"}, {"frequency_cm-1": 138, "symmetry": "Ag", "area_percent_of_strongest": 43, "kinetic_energy_and_motion": "O 100%"}, {"frequency_cm-1": 138, "symmetry": "Eg", "area_percent_of_strongest": 61, "kinetic_energy_and_motion": "Sr 98%"}, {"frequency_cm-1": 143, "symmetry": "Bg", "area_percent_of_strongest": 35, "kinetic_energy_and_motion": "Sr 100%"}, {"frequency_cm-1": 437, "symmetry": "Eg", "area_percent_of_strongest": 91, "kinetic_energy_and_motion": "O 100%"}, {"frequency_cm-1": 438, "symmetry": "Bg", "area_percent_of_strongest": 54, "kinetic_energy_and_motion": "O 100%"}, {"frequency_cm-1": 570, "symmetry": "Ag", "area_percent_of_strongest": 16, "kinetic_energy_and_motion": "O 100%; stretches Ta–O and Ga–O"}, {"frequency_cm-1": 571, "symmetry": "Bg", "area_percent_of_strongest": 17, "kinetic_energy_and_motion": "O 100%; stretches Ta–O and Ga–O"}, {"frequency_cm-1": 854, "symmetry": "Ag", "area_percent_of_strongest": 100, "kinetic_energy_and_motion": "O 100%; stretches Ta–O and Ga–O"}], "optical_modes_by_where_symmetry_allows_them": {"Raman": "3Ag + 3Bg + 3Eg", "infrared": "4Au + 5Eu", "neither Raman nor infrared": "Bu"}, "mean_electronic_permittivity": 4.17}, "structure": {"cell": {"a": 5.561, "c": 7.927}, "sites": [["Sr", "4d", 0, 0.5, 0.25], ["Ga", "2a", 0, 0, 0], ["Ta", "2b", 0, 0, 0.5], ["O", "4e", 0, 0, 0.2503], ["O", "8h", 0.2222, 0.2777, 0]], "relaxed_in": "r²SCAN", "starting_structure": "a measured one from the Crystallography Open Database"}, "ground_state": {"method": "r²SCAN", "program": "dft", "energy_above_hull_meV_per_atom": 0, "magnetic_order": "none"}, "notes_on_the_results": {"notes": ["Its lines under 50 cm⁻¹ aren't counted among the strongest, in the shares or in the efficiencies. They lie close to the laser's own line, and their areas go nearly as the inverse square of an unsure frequency. As calculated, and in percent of the strongest line above 50 cm⁻¹, the area is 590 at 19 cm⁻¹.", "The line at 437 cm⁻¹ is 91% as strong as the strongest, so a small error could make them change places.", "In the vibration at 854 cm⁻¹, with the largest move of an atom taken as 0.1 Å, the first-order changes of length include +0.10 Å for Ga–O (1.98 Å long) and −0.10 Å for Ta–O (1.98 Å long).", "For the three strongest lines above 50 cm⁻¹, the sites with at least 15% of the kinetic energy are: O2 (67%) and O1 (33%) in the Ag line at 854 cm⁻¹; O2 (52%) and O1 (48%) in the Eg line at 437 cm⁻¹; Sr (98%) in the Eg line at 138 cm⁻¹. An element's sites are numbered in the structure's order.", "The lowest frequency is too near zero to tell whether the crystal would distort, since for such a vibration a real one under 20 cm⁻¹ can't be told from an imaginary one.", "In its harmonic spectrum, by frozen waves, a mode at Γ or on the zone's boundary is too soft, beside the calculation's noise, to be sure of its frequency or that it's real."]}, "run_times": {"this_property": ["r²SCAN DFPT Γ-point phonons, permittivity and Born charges with their ground state (10 atoms, 4×4×4 k-mesh, further k-points of its own for the field's response): 21 s on 16 vCPUs (Intel Xeon).", "r²SCAN DFPT Raman tensors and χ⁽²⁾ with their ground state (10 atoms, 3×3×3 k-mesh, 5×5×5 k-mesh for the density and further k-points of its own for the field's response): 85 s on 16 vCPUs (Intel Xeon).", "Together these used 28 vCPU-minutes."]}}